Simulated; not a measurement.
{"formula": "Ag2ZnGeS4", "space_group": "I-4", "property": "point defect", "of": {"defect": "Li on Zn's site"}, "method": {"name": "HSE06 supercell at one k-point, with the atoms held where r²SCAN left them after a search in PBEsol, and corrected for its size", "program": "VASP 6.6.1, with our DFT code for the band gap and the permittivities, and pydefect 0.10.1 for the correction", "known_error": "Only two deep acceptors' levels were checked, which were 0.06 and 0.13 eV deeper than measured."}, "notes": ["Charges from +1 to −1 were calculated, in a supercell of 48 atoms whose images lie 10.5 Å apart. There, at one mean-value k-point, away from Γ, VASP relaxed nine defect structures with PBEsol, and then, with r²SCAN, the best at each charge that the defect held. A relaxation stops, often at its first step in the second functional, once it is predicted to gain under 4 meV more in the first or 8 meV in the second, and that gain is counted. One that runs out of steps may have up to 50 meV left. The size correction (after Kumagai and Oba) uses a static permittivity of 9.1 to 9.2 by axis.", "Only the nearest neighbours are listed, so longer bonds may be left out.", "The remaining notes are on the crystal's structure and ground state.", "r²SCAN puts Cu's and Ag's filled d levels too high, so such a compound's gap is typically 0.6 to 1.1 eV too narrow, and can close."], "caution": "Some of these results are doubtful; see the notes after them.", "structure": {"cell": {"a": 5.743, "c": 10.414}, "sites": [["Ag", "2a", 0, 0, 0], ["Ag", "2c", 0, 0.5, 0.25], ["Zn", "2b", 0, 0, 0.5], ["Ge", "2d", 0, 0.5, 0.75], ["S", "8g", 0.2101, 0.2598, 0.6275]], "relaxed_in": "r²SCAN", "starting_structure": "a calculated one from the Materials Project"}, "values": {"host_band_gap_eV": 2.16, "stable_charges": [0, -1], "transition_levels": [{"charges": "0/-1", "above_valence_band_eV": null, "below_conduction_band_eV": null}]}, "ground_state": {"method": "r²SCAN", "program": "our DFT code", "energy_above_hull_meV_per_atom": 0, "magnetic_order": "none"}, "notes_on_the_results": {"notes": ["VASP then ran HSE06 on three of the defect's structures and on the perfect cell, with the atoms held. Those are the states that were stable in r²SCAN or might become so, and the hybrid hasn't tested any other charge. The valence-band top is the perfect cell's highest level, moved by r²SCAN's step from its k-point to the true top, and the gap of 2.2 eV is HSE06's by our DFT code.", "A carrier is widely spread in the hybrid. In so small a cell its exchange with itself and the size correction then make its level too deep, so that isn't settled. In our tests such acceptors came out 0.15 to 0.35 eV deeper than measured.", "As the Fermi level rises through the gap, the defect's charge goes from 0 to −1. (0/−1) isn't settled, and came out 0.25 eV above the valence-band top and 1.91 eV below the conduction-band bottom. No positive state was found to be stable in the gap (though the crossing (+1/0) lies only 0.14 eV inside the valence band).", "Counting from the valence-band top, the study from r²SCAN's energies, in the same gap, has (0/−1) at 0.09 eV.", "At a charge of −1, it has 4 S at 2.38 Å, where Zn had 4 S at 2.33 Å. At a charge of 0, with one unpaired electron, it has 4 S at 2.39 Å, where Zn had 4 S at 2.33 Å.", "At a charge of 0 a carrier has a wide orbital, which in so small a cell gains up to 0.13 eV too much by exchange with itself, so it may be bound that much less."]}, "run_times": {"this_property": ["Our DFT code, r²SCAN single point (8 atoms, 4×4×4 k-mesh): 9 s on 4 vCPUs (Intel Xeon Platinum 8375C).", "Our DFT code, HSE06 single point with band energies (8 atoms, 5×5×5 k-mesh, bands at 2 k-points): 73 s on 16 vCPUs (AMD EPYC).", "Our DFT code, r²SCAN single point with band energies (8 atoms, 5×5×5 k-mesh, bands at 4 k-points): 8 s on 4 vCPUs (AMD EPYC).", "Our DFT code, r²SCAN DFPT Γ-point phonons, permittivity and Born charges with their ground state (8 atoms, 128 k-points, further k-points of its own for the field's response): 2.9 min on 4 vCPUs (Intel Xeon Platinum 8375C).", "pydefect, finite-size charge corrections, 14 runs: 2 to 3 s each on 4 vCPUs, summing to 30 s.", "Its runs, timed or not, include those on the perfect crystal, and the semilocal search for the defect's structures."]}}